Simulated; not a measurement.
{"formula": "SrZnO2", "space_group": "Pnma", "property": "band gap", "method": {"name": "HSE06, without phonons or spin–orbit coupling, but for the values that name the coupling", "program": "dft", "known_error": "In our tests on 31 oxides and halides of Zn, Cd, Ga, In, Ge, Sn or Sb, HSE06's gap was nearly always narrower than the measured one, by 0.55 eV on average."}, "caution": "The crystal's structure or ground state is in some doubt; see the notes after the results.", "structure": {"cell": {"a": 5.818, "b": 3.337, "c": 11.331}, "sites": [["Sr", "4c", 0.1924, 0.25, 0.1311], ["Zn", "4c", 0.2935, 0.25, 0.8689], ["O", "4c", 0.049, 0.25, 0.7418], ["O", "4c", 0.2619, 0.25, 0.4585]], "relaxed_in": "r²SCAN", "starting_structure": "a measured one from the Crystallography Open Database"}, "values": {"band_gap_eV": 3.85, "gap_type": "direct", "valence_top_at": "Γ", "conduction_bottom_at": "Γ", "least_direct_gap_eV": 3.85, "band_gap_with_spin_orbit_eV": 3.85}, "measured": ["Measured on SrZnO2 (Pnma): band gap 3.95 eV (nanostructure, optical absorption edge)."], "ground_state": {"method": "r²SCAN", "program": "dft", "energy_above_hull_meV_per_atom": 0, "band_gap_eV": 2.78, "magnetic_order": "none"}, "notes_on_the_results": {"notes": ["Spin–orbit coupling doesn't change the gap in r²SCAN on this structure, and so is taken not to change HSE06's.", "The remaining notes are on the crystal's structure and ground state.", "Learned potentials relaxed some other structures of this formula and put them higher, and DFT didn't calculate them, so one may still be lower."]}, "run_times": {"this_property": ["HSE06 single point (16 atoms, 40 k-points): 36 s on 16 vCPUs (AMD EPYC).", "r²SCAN+SOC single point with band energies (16 atoms, 40 k-points, with a search for the band edges): 5.6 min on 16 vCPUs (AMD EPYC).", "Together these used 99 vCPU-minutes.", "Of these, the runs added for a study of the band edges with spin–orbit coupling used 90 vCPU-minutes."]}}